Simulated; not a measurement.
{"formula": "Rb3OsO5", "space_group": "Cmcm", "property": "relaxed structure and formation energy", "method": {"name": "r²SCAN", "program": "dft", "known_error": "On oxides and halides in our tests, it missed measured formation enthalpies by 0.07 eV per atom and volumes by 1% on average. Its competing phases and elements may have used any of our builds. Put on one zero, their energies agreed within 0.13 meV per atom in nine of ten, but about one magnetic run in fifty ended in another state."}, "notes": ["A learned potential took the relaxation's first steps, and DFT finished it. No distortion of lower symmetry was looked for, except any that an order of spins or orbitals brings, so the crystal may be unstable against one.", "The values with spin–orbit coupling rest on a further run, with no atom moved and the spins started along c. All the others leave it out.", "The hull is built from a list of measured and predicted phases of these elements, in the same method. Most of those were relaxed by a learned potential and then loosely by DFT, which in a few left the potential's cell as it was.", "In our tests the cohesive energies of 22 transition metals missed by 0.4 eV per atom on average, and a compound carries its elements' errors in proportion.", "A label such as Rb1 counts that element's sites, in the structure's order.", "The formation energy is relative to bcc Rb, hcp Os and O₂ molecules.", "Its gap is called direct or indirect in the zone of the magnetic cell, which is twice as large as the crystal's primitive cell and folds its bands.", "The magnetic orders were compared without spin–orbit coupling, which is strong on Os, and can change which is lowest.", "r²SCAN can choose the wrong magnetic order, or give one to a crystal that really has none."], "caution": "Some of these results are doubtful; see the notes after them.", "values": {"formation_energy_eV_per_atom": -1.573, "energy_above_hull_meV_per_atom": 0, "cohesive_energy_eV_per_atom": 4.3, "band_gap_eV": 0.2, "gap_is_direct": true, "least_direct_gap_eV": 0.2, "density_g_per_cm3": 5.12, "volume_Å3_per_atom": 18.99, "magnetic_order": "antiferromagnetic", "kind_of_order_is_decided_in_this_method": true, "net_moment_μB_per_formula_unit": 0.0, "formation_energy_with_spin_orbit_eV_per_atom": -1.575, "band_gap_with_spin_orbit_eV": 0.24, "dimensions_of_bonding": 3, "is_polar": false, "nearest_neighbours_Å": {"Os–O": 1.78, "Rb–O": 2.76}, "neighbours": {"Rb1": "7 O (5 at 2.76 to 2.82 and 2 at 3.41 Å)", "Rb2": "10 O (8 at 2.93 to 3.16 and 2 at 3.62 Å)", "Os": "5 O (2 at 1.78, 1 at 1.82 and 2 at 1.88 Å) [OsO₅ trigonal bipyramid]", "O1": "1 Os at 1.82 Å and 5 Rb (1 at 2.76 and 4 at 3.06 Å)", "O2": "1 Os at 1.78 Å and 6 Rb (3 at 2.78 to 2.93 and 3 at 3.41 to 3.62 Å)", "O3": "1 Os at 1.88 Å and 5 Rb (1 at 2.82, 2 at 2.97 and 2 at 3.16 Å)"}, "shortest_distances_of_other_pairs_Å": {"Rb–Os": 3.67, "Rb–Rb": 3.73}, "lowest_mixture_of_other_formulas": [{"formula": "Rb4OsO6", "space_group": "R-3c", "share_of_atoms": 0.611, "formation_energy_eV_per_atom": -1.534, "structure_is_from": "Alexandria"}, {"formula": "Rb2OsO4", "space_group": "Cmc2_1", "share_of_atoms": 0.389, "formation_energy_eV_per_atom": -1.563, "structure_is_from": "our own calculations"}], "energy_above_that_mixture_meV_per_atom": -27}, "structure": {"cell": {"a": 9.358, "b": 8.415, "c": 8.68}, "sites": [["Rb", "4c", 0, 0.198, 0.25], ["Rb", "8e", 0.2703, 0, 0], ["Os", "4c", 0, 0.742, 0.25], ["O", "4c", 0, 0.5262, 0.25], ["O", "8f", 0, 0.1617, 0.5679], ["O", "8g", 0.2004, 0.7388, 0.25]], "relaxed_in": "r²SCAN", "before_relaxation": {"source": "a guess, made by putting other elements into another crystal's structure, and relaxing or resizing it with learned potentials", "space_group": "Cmcm", "cell": {"a": 9.342, "b": 8.475, "c": 8.708}, "sites": [["Rb", "4c", 0, 0.1907, 0.25], ["Rb", "8e", 0.2678, 0, 0], ["Os", "4c", 0, 0.7341, 0.25], ["O", "4c", 0, 0.5218, 0.25], ["O", "8f", 0, 0.1649, 0.5692], ["O", "8g", 0.1992, 0.7364, 0.25]]}}, "notes_on_the_results": {"notes": ["Another structure of this formula, one built by analogy with a form of Na₃OsO₅, in space group P3_121, lies 4 meV per atom above the crystal, which counts as a tie, and its volume is about 2% larger.", "The relaxed crystal is itself among the listed phases, one built by analogy with a form of Rb₃IO₅.", "Spin–orbit coupling changes the gap by at most a third, and on average narrows the direct gaps by under a third of the least one, so the bands are taken not to be inverted by it. Its band edges weren't searched for again with spin–orbit coupling, so its gap with that may be too wide.", "Without a U, the gap in r²SCAN of a compound with moments on an open d shell can be several times too narrow."]}, "run_times": {"relaxation_and_ground_state": ["The learned potential PET-MAD, first guess at the structure, which DFT may not use (18 atoms): 14 s on 4 vCPUs (AMD EPYC).", "r²SCAN single point, 6 runs (18 atoms): from 22 s (60 k-points, light settings) to 60 s (60 k-points, spin-polarised, light settings) on 4 vCPUs (Intel Xeon), summing to 4.0 min.", "r²SCAN single point, 9 runs (spin-polarised): from 10 s (36 atoms, 30 k-points, light settings) to 83 s (36 atoms, 128 k-points) on 16 vCPUs, summing to 3.1 min.", "r²SCAN relaxation (18 atoms, 108 k-points, spin-polarised, 6 steps): 21 s on 16 vCPUs (AMD EPYC).", "r²SCAN single point with band energies, 3 runs (36 atoms, spin-polarised): from 20 s (3×3×3 k-mesh, bands at 13 k-points) to 69 s (128 k-points, bands at 72 k-points) on 16 vCPUs (AMD EPYC), summing to 2.1 min.", "r²SCAN+SOC single point with band energies (36 atoms, 3×3×3 k-mesh, bands at 13 k-points): 62 s on 16 vCPUs (AMD EPYC).", "Together these used 2.0 vCPU-hours."]}}